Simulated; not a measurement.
{"formula": "RbInThBr6", "space_group": "P-31c", "property": "effective masses", "method": {"name": "r²SCAN+rVV10 without spin–orbit coupling or phonons, as the bare bands' conductivity masses, averaged over each edge's carriers at 300 K", "program": "The DFT code and BoltzTraP2 26.3.1"}, "notes": ["A carrier's mass is the harmonic mean over directions.", "The distance to the next band is the least at one k-point, among the states within 0.1 eV of the edge.", "A density-of-states mass gives the effective density of states at 300 K, and can lie under the conductivity mass where a band isn't parabolic.", "Values are capped at 50 mₑ. A heavier mass is only rough, and the interpolation's noise can make it far too light.", "In reality an actinide's 5f bands are much changed by spin–orbit coupling and by correlation, which are left out, so the figures for any edge that is made of them are only a rough guide.", "Coordinates of k are in the reciprocal axes of the conventional cell.", "The remaining notes are on the crystal's structure and ground state.", "The gap of a halide in r²SCAN+rVV10 is typically 25 to 35% too narrow, by our tests.", "With spin–orbit coupling a gap in r²SCAN+rVV10 is usually too narrow, so it needn't be nearer the real one than the gap without."], "caution": "Some of these results are doubtful; see the notes after them.", "values": {"electron_mass_mₑ": "over 50", "electron_masses_by_direction_mₑ": {"in the ab plane": "over 50", "along c": "over 50"}, "electron_density_of_states_mass_mₑ": 24, "effective_density_of_conduction_states_at_300_K_per_cm3": 3e+21, "conduction_bottom_at": "M", "distance_to_the_next_conduction_band_eV": 0.0, "hole_mass_mₑ": 33, "hole_masses_by_direction_mₑ": {"in the ab plane": 23, "along c": "over 50"}, "hole_density_of_states_mass_mₑ": 24, "effective_density_of_valence_states_at_300_K_per_cm3": 2.9e+21, "valence_top_at": "near k = (0.52, −0.26, 0.03)", "distance_to_the_next_valence_band_eV": 0.0}, "structure": {"cell": {"a": 8.111, "c": 12.941}, "sites": [["Rb", "2b", 0, 0, 0], ["In", "2c", "1/3", "2/3", 0.25], ["Th", "2d", "2/3", "1/3", 0.25], ["Br", "12i", 0.0381, 0.3841, 0.6257]], "relaxed_in": "r²SCAN+rVV10", "starting_structure": "a calculated one from the Alexandria database"}, "ground_state": {"method": "r²SCAN+rVV10", "program": "dft", "energy_above_hull_meV_per_atom": 58, "magnetic_order": "none"}, "notes_on_the_results": {"notes": ["Electrons, whose edge lies at M: 190 mₑ in the ab plane and 110 along c, with a harmonic mean of 150. Their density-of-states mass, with all bands and valleys, is 24.3 mₑ. At the edge's own wavevector, the next band lies 0.03 eV higher. Among the states within 0.1 eV of the edge, that vertical distance falls to zero.", "The valence band comes within 0.02 eV of its top at M too.", "Holes, whose edge lies at a point near k = (0.52, −0.26, 0.03): 23.0 mₑ in the ab plane and 260 along c, with a harmonic mean of 33.0. Their band comes within 0.02 eV of that edge at M, where the gap counts as direct. Their density-of-states mass, with all bands and valleys, is 23.9 mₑ. At the edge's own wavevector, the next band lies 0.01 eV lower. Among the states within 0.1 eV of the edge, that vertical distance falls to zero.", "HSE06 puts the conduction bottom near k = (0.17, 0.17, 0.33), so the electrons' masses may differ from these."], "on_the_method": {"known_error": "We have no test on bands as narrow as its electrons' and holes', whose masses depend strongly on the functional, and whose real carriers often hop as small polarons."}}, "run_times": {"this_property": ["r²SCAN+rVV10 single point with band energies, 4 runs (18 atoms, 18 k-points): from 6 s (bands at 46 k-points) to 56 s (bands at 320 k-points) on 16 vCPUs, summing to 2.1 min.", "r²SCAN+rVV10 single point with band energies (18 atoms, 18 k-points, bands at 1 k-point): 23 s on 4 vCPUs (Intel Xeon).", "BoltzTraP2, band interpolation and Boltzmann transport (18 atoms, 16 bands, 34 irreducible k-points): 5 s on 4 vCPUs (Intel Xeon).", "Together these used 36 vCPU-minutes."]}}